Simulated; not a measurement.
{"material": "amorphous As₂₂Ge₁₂Te₆₆", "family": "selector and phase-change alloys", "design": {"base": "Te", "second": "Ge", "second_percent": 12, "third": "As", "third_percent": 22, "fourth": null, "fourth_percent": 0}, "nominal_atomic_percent": {"As": 22.0, "Ge": 12.0, "Te": 66.0}, "method": "A learned potential (a NEP) cooled 6 melts of about 100 atoms (starting temperature 1200 K) at 0.7 K/ps, under 0.3 GPa, and another, PET-MAD, annealed them. r²SCAN+rVV10 then relaxed each glass's atoms and volume at 0 K. The melts were cooled under a load, which was chosen to bring six trial glasses near their measured densities. So fast a quench leaves more disorder than a real glass has, and the composition may really crystallise or unmix. VASP then calculated the cells in r²SCAN+rVV10 at one k-point, without spin. A cell counts as relaxed if no force is over 0.15 eV/Å. A learned potential proposes how the ions follow a strain or a field, and directions in which it slides are pinned. That can leave one cell's modulus a fifth too high. The moduli are Voigt's averages, an upper bound. Neighbours are counted within 0.4 Å of the sum of their covalent radii but not across four-membered rings, and their means are over the atoms. The mean bond length averages each kind of bond's median. The formation energy is from the elements' crystals and molecules, whose runs had their own cutoff and k-meshes, with no correction. The electrons' responses are plain r²SCAN's. The spectrum is of independent electrons on a finer mesh, with the empty bands raised by HSE06's shift. Tauc's line is fitted where α is 100,000 to 400,000 per cm. The index is at 1550 nm, from that spectrum alone. The index leaves out the defects' absorption, below the Tauc gap or under 0.25 eV in r²SCAN. A nearly gapless cell's index can be a fifth from the others'.", "check_against_measurements": {"summary": "Against measurements on chalcogenide films and glasses, this method's mean error, and its root-mean-square error in a change, were: density 3% low and 4% (32 cases, and 1 with no value); Young's modulus 14% low and 20% (32 cases); index 7% high and 11% (18 cases); dielectric constant κ 4% high and 24% (8 cases, and 2 with no value); Tauc gap 22% low and 29% (27 cases). Over amorphous materials of all sorts, they were 1% high and 2% for 50 bond lengths, and 1% high and 13% for 53 coordination numbers. Between like materials the Tauc gap did no better than predicting no change. There were too few cases to judge dielectric constant κ. No formation energy or thermal conductivity was compared.", "properties": {"density": {"bar": "met", "least_change_taken_as_resolved": "10%"}, "Young's modulus": {"bar": "missed, with an error in a change of 20%, against a bar of 13% and 44% for predicting no change", "least_change_taken_as_resolved": "22%"}, "refractive index": {"bar": "missed, with an error in a change of 11%, against a bar of 3.5% and 22% for predicting no change", "least_change_taken_as_resolved": "13%"}, "mean bond length": {"bar": "missed, with an error in a change of 2.7% among films, against a bar of 2% and 22% for predicting no change", "least_change_taken_as_resolved": "4%"}, "mean coordination number": {"bar": "missed, with an error in a change of 13% (15% among films), against a bar of 10% and 69% for predicting no change", "least_change_taken_as_resolved": "17%"}}, "failed": {"Tauc gap, between like materials": "an error in a change of 29%, against a bar of 9% and 24% for predicting no change"}}, "remarks": ["Tauc's line is fitted to the cells' mean r²SCAN spectrum of independent electrons, raised by that much, where α is 100,000 to 400,000 cm⁻¹."], "caution": "Some of these results are doubtful; see the notes after them.", "density_g_per_cm3": {"mean": 5.387, "standard_error": 0.019, "cells": 6}, "youngs_modulus_gpa": {"mean": 20.113, "standard_error": 0.876, "cells": 6}, "refractive_index": {"mean": 4.324, "standard_error": 0.132, "cells": 4}, "tauc_gap_ev": {"mean": 0.636, "standard_error": 0.046, "cells": 4}, "mean_coordination": {"mean": 2.527, "standard_error": 0.015, "cells": 6}, "mean_bond_length_angstrom": {"mean": 2.67, "standard_error": 0.003, "cells": 6}, "formation_energy_ev_per_atom": {"mean": 0.089, "standard_error": 0.002, "cells": 6}, "reuss_lower_bound_on_youngs_modulus_gpa": 18.137, "neighbours": {"As": {"As": {"number": 0.955, "median_distance_angstrom": 2.503}, "Ge": {"number": 0.197, "median_distance_angstrom": 2.491}, "Te": {"number": 1.871, "median_distance_angstrom": 2.653}}, "Ge": {"As": {"number": 0.361, "median_distance_angstrom": 2.491}, "Ge": {"number": 0.083, "median_distance_angstrom": 2.57}, "Te": {"number": 3.403, "median_distance_angstrom": 2.631}}, "Te": {"As": {"number": 0.624, "median_distance_angstrom": 2.653}, "Ge": {"number": 0.619, "median_distance_angstrom": 2.631}, "Te": {"number": 0.879, "median_distance_angstrom": 2.838}}}, "spectrum": {"note": "Near and below the gap it includes the defect states that so fast a quench leaves.", "photon_energy_ev": [0.1, 0.6, 1.1, 1.6, 2.1, 2.6, 3.1, 3.6], "epsilon_2": [0.0, 3.931, 6.356, 12.392, 15.55, 16.22, 14.634, 12.844]}, "notes_on_the_results": {"remarks": ["Cell 1 gave no response to a field. The electrons didn't reach self-consistency.", "Cell 3 gave no response to a field. Its gap in r²SCAN is under 0.25 eV, which is too narrow for a finite field.", "Cell 4 gave no response to a field. Its gap in r²SCAN is under 0.25 eV, which is too narrow for a finite field.", "Cell 2's response to a field is kept, but is doubtful. Its gap in r²SCAN is under 0.25 eV on the spectrum's finer mesh, and defect levels often inflate such a cell's ε∞, which here is 15.6.", "HSE06's highest filled and lowest empty levels at Γ, which may be a defect's, lie 0.97, 0.63, 0.55, 0.20 eV apart in the cells. It puts the six levels on each side of the gap 0.32 eV further apart, on average, than r²SCAN does.", "The cells' own indices are 4.609, 3.967, 4.429, 4.280, and those cells' mean density is 5.393 g/cm³.", "These cells' mean spectrum absorbs at the index's wavelength (α is about 30,000 cm⁻¹), so that figure is the real part."]}, "run_times": ["melt and quench on a learned NEP in LAMMPS, and an anneal on PET-MAD-S 1.6, 6 runs (100 atoms): 917 to 946 s each on 4 vCPUs (AMD EPYC).", "r²SCAN+rVV10 relaxation in VASP, 6 runs (100 atoms): 1,250 to 2,524 s each on 16 vCPUs (AMD EPYC, Intel Xeon).", "r²SCAN response to a field in VASP, with no result, 3 runs: 172 to 4,742 s each on 16 vCPUs (AMD EPYC, Intel Xeon).", "r²SCAN+rVV10 elastic constants in VASP, 6 runs (100 atoms): 764 to 1,719 s each on 16 vCPUs (AMD EPYC, Intel Xeon).", "HSE06 levels in VASP, 4 runs (100 atoms): 144 to 234 s each on 16 vCPUs (AMD EPYC).", "r²SCAN optical spectrum in VASP, 4 runs (100 atoms): 522 to 1,032 s each on 16 vCPUs (AMD EPYC, Intel Xeon).", "r²SCAN response to a field in VASP (100 atoms): 4,067 s on 16 vCPUs (Intel Xeon).", "r²SCAN+rVV10 force constants in VASP (100 atoms): 803 s on 16 vCPUs (AMD EPYC)."]}